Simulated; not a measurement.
{"formula": "La3Au2Ga4", "space_group": "C2/m", "property": "Bader charges", "method": {"name": "r²SCAN, with Bader's analysis of the density", "program": "our DFT code", "known_error": "In our tests on over 100 crystals, our DFT code's and VASP's mean charges of an element differed by 0.01 e in the median, and by about 0.3 e at most, in perchlorates, where our DFT code's match a calculation with all the electrons."}, "notes": ["Sites are numbered by element in the order of the structure's list, and are given only where an element's atoms differ by 0.05 e or more.", "A Bader charge is not an oxidation state: in a salt it's usually smaller, and in an alloy it also counts how the atoms share the space.", "Our own script averages the atoms' charges, and gives any maximum of the density on a bond between two like atoms of a non-metal or metalloid to those atoms.", "Electrons between the atoms, as in an electride, count as an atom's unless the density has a maximum there.", "The values leave out spin–orbit coupling."], "values": {"mean_charges_e": {"La": 1.51, "Au": -1.35, "Ga": -0.46}, "charges_of_unlike_sites_e": {"Ga1": -0.41, "Ga2": -0.5}, "mean_basin_volumes_Å3": {"La": 22.5, "Au": 28.6, "Ga": 21.7}}, "structure": {"cell": {"a": 11.247, "b": 4.588, "c": 8.732, "beta": 109.98}, "sites": [["La", "2a", 0, 0, 0], ["La", "4i", 0.3266, 0, 0.3449], ["Au", "4i", 0.3978, 0, 0.7277], ["Ga", "4i", 0.0255, 0, 0.3637], ["Ga", "4i", 0.2575, 0, 0.9223]], "relaxed_in": "r²SCAN", "starting_structure": "a calculated one from the Alexandria database"}, "ground_state": {"method": "r²SCAN", "program": "our DFT code", "energy_above_hull_meV_per_atom": 39, "magnetic_order": "none"}, "run_times": {"this_property": ["Our DFT code, r²SCAN single point with Bader charges (9 atoms, 480 k-points): 20 s on 16 vCPUs (AMD EPYC)."]}}